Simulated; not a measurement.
{"formula": "SrCaCuGe3", "space_group": "Fmmm", "property": "optical response and colour of a metal", "method": {"name": "r²SCAN", "program": "dft", "known_error": "In our tests on 21 metals, its reflectance near 633 nm missed the measured one by 4 percentage points in the median, but by 19 to 28 in copper, TiN and AuAl₂, and in an earlier test by 38 in VN."}, "notes": ["The spectrum is that of independent particles, without local fields or spin–orbit coupling. The free electrons' damping isn't calculated, but taken as 0.1 eV. The transitions between bands are smeared by 0.1 eV, and their lifetimes, which would smooth peaks and dips, are left out.", "A reflectance is a flat surface's at normal incidence, and the colour is that of its mirror reflection in daylight. They and ε are means over polarisations. The film is free-standing and has that mean ε, and the sunlight is AM1.5G. The sphere is far smaller than the wavelength, and a value for a range is a mean over photon energy.", "The lowest plasmon is taken as the first energy at which ε₁ rises through zero with an ε₂ under 2, or under 5 if that zero is sharp. The strongest peak of energy loss can lie far higher. Over 8 eV ε₁ often grazes zero, so the plasmon can be many eV wide, and another zero could have counted. Its energy hasn't been tested against measurement."], "structure": {"cell": {"a": 8.336, "b": 9.018, "c": 14.506}, "sites": [["Sr", "8f", 0.25, 0.25, 0.25], ["Ca", "8h", 0, 0.2421, 0], ["Cu", "8i", 0, 0, 0.3332], ["Ge", "8i", 0, 0, 0.168], ["Ge", "16n", 0.2409, 0, 0.4164]], "relaxed_in": "r²SCAN", "starting_structure": "a calculated one from the Open Quantum Materials Database"}, "values": {"unscreened_plasma_energy_of_free_electrons_eV": 1.86, "least_unscreened_plasma_energy_over_polarisations_eV": 1.48, "polarisation_of_plasmon_and_onset": "along a", "lowest_plasmon_eV": 13.31, "interband_onset_eV": null, "reflectance_percent": {"450 nm": 47, "550 nm": 45, "633 nm": 43, "650 nm": 43}, "permittivity_at_633_nm": {"ε1": 13, "ε2": 18}, "interband_ε2": {"0.5 eV": 16, "0.75 eV": 17, "1 eV": 14, "1.25 eV": 10, "1.5 eV": 11, "2 eV": 18, "3 eV": 13, "5 eV": 7.3}, "colour_CIELAB": {"L*": 73, "a*": -1, "b*": -2, "C*": 2}, "sunlight_absorbed_by_an_opaque_piece_percent": 57, "daylight_through_a_10_nm_film_percent": 23, "width_of_hyperbolic_range_eV": 0.0, "absorption_of_a_small_sphere_in_water_um2_per_um3": {"400 to 700 nm": 11, "700 to 1350 nm": 5.0}, "mean_interband_ε2_from_800_to_2500_nm": 14}, "ground_state": {"method": "r²SCAN", "program": "dft", "energy_above_hull_meV_per_atom": 13, "magnetic_order": "none"}, "notes_on_the_results": {"notes": ["The free electrons' plasma energy is 1.86 eV (2.2 along a, 1.5 along b and 1.8 along c). The plasmon is given for light polarised along a, where the crystal conducts best. That polarisation's ε₁ first rises through zero at 0.42 eV, but with an ε₂ of 26 that is too damped to count as a plasmon. The lowest zero that is sharp, or has little loss, is the plasmon at 13.31 eV.", "Up to 8 eV, the mean ε₂ of the transitions between bands has local peaks of 18 at 0.8 eV and 20 at 2.2 eV. For light polarised along a, the ε₂ of the transitions between bands is already over 1 at 0.3 eV, the lowest energy that is looked at, so no onset is given. A clear window, in which it stays under 1 just above the plasmon, is looked for only where the plasmon lies under 5 eV.", "At 633 nm, by axis, ε is 16 + 26i along a, 5.1 + 5.5i along b and 19 + 23i along c. Depending on the polarisation, it reflects 53% along a, 26% along b and 51% along c, a contrast of 27 points.", "The absorption of a small sphere of it in water has no strong, clear peak between 0.5 and 5 eV, but rises to 65 μm² per μm³ by 5 eV. The sphere's plasmon needs ε₁ near −3.5 and a small ε₂.", "From 3.36 eV to 6.69 eV, ε₁ is negative for one polarisation and positive for another, and that is the widest of several such stretches. But to count as hyperbolic it has to be larger in size than ε₂ in both, and no such range is 0.05 eV wide. Within that stretch it comes nearest at 3.88 eV, where ε is −3.8 + 11i along a, 5.0 + 9.6i along b and −3.2 + 11i along c.", "The remaining notes are on the crystal's structure and ground state.", "Another structure of this formula, one from OQMD in space group Fmmm too but with its atoms arranged differently, lies 12 meV per atom below the crystal."]}, "run_times": {"this_property": ["r²SCAN single point with independent-particle optics (12 atoms, 243 k-points, 179 bands, k·p interpolation between the k-points): 4.1 min on 4 vCPUs (Intel Xeon)."]}}